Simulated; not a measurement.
{"formula": "LiErO2", "space_group": "P2_1/c", "property": "band gap", "method": {"name": "HSE06, without phonons or spin–orbit coupling", "program": "our DFT code"}, "notes": ["Real 4f levels can lie within the gap, and absorb light below it.", "Coordinates of k are in the reciprocal axes of the conventional cell.", "The remaining notes are on the crystal's structure and ground state.", "A real form can lie above another if it is made at high pressure or temperature. DFT can also misrank two forms, as r²SCAN puts rutile above anatase, and hcp Co above bcc.", "Er is calculated as trivalent, with its 4f electrons held in the core, so their moment and levels are left out. Its PAW file is pslibrary's, regenerated with an added f projector that was set by agreement with VASP."], "caution": "The crystal's structure or ground state is in some doubt; see the notes after the results.", "structure": {"cell": {"a": 6.078, "b": 6.09, "c": 6.158, "beta": 119.01}, "sites": [["Li", "4e", 0.2115, 0.1543, 0.4395], ["Er", "4e", 0.2653, 0.6302, 0.5198], ["O", "4e", 0.0453, 0.6091, 0.7361], ["O", "4e", 0.4906, 0.1692, 0.1596]], "relaxed_in": "r²SCAN", "starting_structure": "a measured one from the Crystallography Open Database"}, "values": {"band_gap_eV": 5.8, "gap_type": "direct", "valence_top_at": "Γ", "conduction_bottom_at": "Γ", "least_direct_gap_eV": 5.8}, "ground_state": {"method": "r²SCAN", "program": "our DFT code", "energy_above_hull_meV_per_atom": 13, "band_gap_eV": 4.85, "magnetic_order_without_4f_moments": "none"}, "notes_on_the_results": {"notes": ["The valence bands are as high at a point near k = (0.19, 0, −0.23), to within 0.01 eV.", "The remaining notes are on the crystal's structure and ground state.", "The crystal lies 13 meV per atom above another structure of this formula, one built by analogy with a form of LiDyO₂, in space group Pnma."], "on_the_method": {"known_error": "In our tests on crystals other than halides to which it gave 4 to 6 eV, HSE06 missed 14 measured band gaps by 0.4 eV on average, nearly always too narrow, and 28 edges of absorption by as much, either way."}}, "run_times": {"this_property": ["Our DFT code, HSE06 single point with band energies (16 atoms, 3×3×3 k-mesh, bands at 9 k-points): 1.8 min on 16 vCPUs (AMD EPYC)."]}}